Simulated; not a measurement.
{"formula": "Li2CaUF8", "space_group": "I-4", "property": "orbital make-up of the electronic states", "method": {"name": "r²SCAN+U (U = 1 eV on uranium), with Löwdin's projections of the states", "program": "dft", "known_error": "We haven't tested it with a U on an f shell, and without a U another choice of orbitals often changes a share by 10 to 60% of itself, and typically moves a centre by 0.1 eV, or by 0.3 for an early metal's d and 0.7 for a metal's p."}, "notes": ["The DFT code projects the states on free atoms' orbitals, made orthogonal by Löwdin's method, and our own script averages over energy, so counts and shares are approximate.", "A shell's centre is the mean energy of the middle 80% of its filled states, over all its element's atoms, and its marks are the means around their 10% and 90% points. Its count includes its share of the bonds, so a formally empty shell has one too.", "What a shell has below the lowest energy that is counted, as in the 2s bands of N, O and F, is left out, so its count can be short.", "Energies are from the valence-band top, and states are counted down to −12 eV. A shell may have gaps between its marks, so its centre is a mean and needn't be a level. Weight in a distant band can pull a mark far out, and the centre too.", "The U lowers the filled states of the shell that it acts on and raises the empty ones, so these figures depend on its size.", "In reality the 5f states of U are much changed by spin–orbit coupling and by correlation, which are left out, so their figures are only a rough guide.", "The shares of the highest filled and the lowest empty state are means over any states that are degenerate with them. Those within 0.3 eV can differ, since a flatter band nearby can outweigh that state.", "The rest of the states lies in shells that aren't named, such as most elements' outer s, or in no orbital, as between the atoms. Most metals' empty p shells aren't projected on, so their neighbours' counts and shares take in part of that weight.", "The empty d shell of Ca is projected on for the shares, and not for the counts.", "The d shells of Ca and U are wide enough to take in part of the neighbours' states, so their weight in the filled states can be too high.", "The remaining notes are on the crystal's structure and ground state.", "The ground state's moments on uranium are the spins alone, without the orbital moments that spin–orbit coupling brings. The real moments on uranium, and their order, may be quite different, or they may vanish.", "In our tests on UO₂, CeO₂ and CeF₃, the gap in r²SCAN+U was about 1 to 3 eV too narrow (against the measured gaps in Chen and Kaltsoyannis, J. Phys. Chem. C 126, 11426, 2022; Lukens et al., Chemical Science, 2023; and Itoh et al., Journal of Luminescence, 2009).", "With spin–orbit coupling a gap in r²SCAN+U is usually too narrow, so it needn't be nearer the real one than the gap without.", "r²SCAN+U can choose the wrong magnetic order, or give one to a crystal that really has none."], "caution": "The crystal's structure or ground state is in some doubt; see the notes after the results.", "structure": {"cell": {"a": 5.215, "c": 10.992}, "sites": [["Li", "2a", 0, 0, 0], ["Li", "2c", 0, 0.5, 0.25], ["Ca", "2b", 0, 0, 0.5], ["U", "2d", 0, 0.5, 0.75], ["F", "8g", 0.1591, 0.2744, 0.9156], ["F", "8g", 0.1645, 0.778, 0.3274]], "relaxed_in": "r²SCAN+U (U = 1 eV on uranium)", "starting_structure": "a calculated one, made by putting other elements into a structure from the Materials Project or the Crystallography Open Database and relaxing it with the learned potential PET-OMat"}, "values": {"filled_shells": {"U 6d": {"electrons_per_atom": 1.2, "centre_eV": -5.68, "lower_mark_eV": -6.0, "upper_mark_eV": -4.8}, "U 5f": {"electrons_per_atom": 2.5, "centre_eV": -1.11, "lower_mark_eV": -5.0, "upper_mark_eV": 0.0}, "F 2p": {"electrons_per_atom": 5.6, "centre_eV": -4.58, "lower_mark_eV": -5.8, "upper_mark_eV": -3.6}}, "shares_within_0.3_eV_of_the_valence_band_top_percent": {"U 5f": 91, "F 2p": 7, "the rest": 1}, "shares_within_0.3_eV_of_the_conduction_band_bottom_percent": {"U 5f": 93, "F 2p": 5, "U 6d": 1, "the rest": 1}, "shares_of_the_highest_filled_state_percent": {"U 5f": 89, "F 2p": 9, "U 6d": 1, "the rest": 1}, "shares_of_the_lowest_empty_state_percent": {"U 5f": 93, "F 2p": 5, "U 6d": 1, "the rest": 1}, "other_spins_edge_below_the_valence_band_top_eV": 3.4, "other_spins_edge_above_the_conduction_band_bottom_eV": 1.04, "top_and_bottom_have_opposite_spins": false}, "ground_state": {"method": "r²SCAN+U", "program": "dft", "energy_above_hull_meV_per_atom": 4, "magnetic_order": "ferromagnetic", "kind_of_order_is_decided_in_this_method": false}, "notes_on_the_results": {"notes": ["The remaining notes are on the crystal's structure and ground state.", "The magnetic order is undecided, since the lowest states are too close to rank with confidence.", "An order of the f orbitals strains the crystal by up to 0.5% and shifts atoms by up to 0.04 Å, which is averaged out in the structure that is given.", "The electrons with a U may settle in several states, and this is the lowest that a search found in this cell."]}, "run_times": {"this_property": ["r²SCAN+U single point with density of states, 2 runs (12 atoms, 180 k-points, 1,440-point k-mesh for the density of states, spin-polarised): 99 s to 3.6 min each on 16 vCPUs.", "Of these, the runs added for the analysis of the shells (methods run: r²SCAN+U) used 58 vCPU-minutes.", "Of these, the runs added for the analysis of the band edges (methods run: r²SCAN+U) used 26 vCPU-minutes.", "A calculation may also rest on runs that weren't added for it."]}}